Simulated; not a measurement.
{"formula": "BaSrAgGe", "space_group": "F-43m", "property": "plasma frequency and Fermi velocity", "method": {"name": "r²SCAN", "program": "The DFT code and BoltzTraP2 26.3.1", "known_error": "In our tests on 28 metals, its plasma frequencies missed the measured ones by 13% in the median and were mostly too high, most of all in the magnets Fe and FeSn, at 1.7 and 2.6 times the measured."}, "notes": ["BoltzTraP2 interpolated the bands from 72 irreducible k-points. The sums over the Fermi surface are at 300 K, without spin–orbit coupling. The plasma frequency is Drude's, unscreened. All electrons are taken to have one mean free path λ, which isn't calculated. Correlations that make electrons heavier are left out."], "structure": {"cell": {"a": 7.914}, "sites": [["Ba", "4a", 0, 0, 0], ["Sr", "4b", 0.5, 0.5, 0.5], ["Ag", "4c", 0.25, 0.25, 0.25], ["Ge", "4d", 0.75, 0.75, 0.75]], "relaxed_in": "r²SCAN", "starting_structure": "a calculated one from the Alexandria database"}, "values": {"plasma_frequency_eV": 3.6, "rms_fermi_velocity_1e5_m_per_s": 4.44, "resistivity_times_mean_free_path_1e-16_ohm_m2": 21.3}, "ground_state": {"method": "r²SCAN", "program": "dft", "energy_above_hull_meV_per_atom": 120, "magnetic_order": "none"}, "notes_on_the_results": {"notes": ["On their own k-mesh, these sums have 0.78 states per eV and atom at the Fermi level."]}, "run_times": {"this_property": ["r²SCAN single point with band energies, 3 runs (4 atoms, 7×7×7 k-mesh): from 11 s (bands at 35 k-points) to 27 s (bands at 320 k-points) on 4 vCPUs (Intel Xeon), summing to 57 s.", "BoltzTraP2, band interpolation and Boltzmann transport, 2 runs (4 atoms, 3 bands): 7 s (35 irreducible k-points) and 7 s (72 irreducible k-points) on 4 vCPUs (AMD EPYC).", "Together these used 4.7 vCPU-minutes."]}}